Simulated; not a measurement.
{"formula": "NaIO3", "space_group": "Pnma", "property": "band gap under pressure", "method": {"name": "r²SCAN, from cells of slightly less and more volume with the shape and atoms relaxed, at 0 K", "program": "dft", "known_error": "In our tests of r²SCAN on nine mostly stiff crystals without moments, the gap's dE/d ln V was on average 1.0 eV from the measured one and its dE/dP 7 meV per GPa, though a soft crystal's error per GPa can be many times that."}, "notes": ["The slopes leave out spin–orbit coupling, which can change them.", "The remaining notes are on the crystal's structure and ground state.", "The gap in r²SCAN is typically 20 to 30% too narrow, by our tests."], "caution": "Some of these results are doubtful; see the notes after them.", "values": {"gap_slope_with_pressure_meV_per_GPa": -24.3, "gap_slope_with_log_volume_eV": 0.81, "least_direct_gap_slope_with_log_volume_eV": 0.91, "hydrostatic_bulk_modulus_GPa": 33.3}, "structure": {"cell": {"a": 6.4, "b": 8.066, "c": 5.726}, "sites": [["Na", "4a", 0, 0, 0], ["I", "4c", 0.0108, 0.25, 0.4887], ["O", "4c", 0.0938, 0.25, 0.7904], ["O", "8d", 0.1654, 0.0823, 0.3643]], "relaxed_in": "r²SCAN", "starting_structure": "a measured one from the Crystallography Open Database"}, "ground_state": {"method": "r²SCAN", "program": "dft", "energy_above_hull_meV_per_atom": 0, "band_gap_eV": 4.19, "band_gap_with_spin_orbit_eV": 4.14, "magnetic_order": "none"}, "notes_on_the_results": {"notes": ["With 2% less and more volume (steps of 0.02 in ln V), and the shape and atoms relaxed, the pressure changes by +0.71 and −0.63 GPa, which is a bulk modulus of 33.3 GPa. Each 1% of volume changes a by 0.31%, b by 0.53% and c by 0.16%.", "The r²SCAN gap changes by −15 meV when squeezed and by +17 meV when stretched, so dE/d ln V is 0.81 eV and dE/dP is −24.3 meV per GPa.", "The least direct gap changes by −18 meV when squeezed and by +18 meV when stretched, so its dE/d ln V is 0.91 eV and its dE/dP is −27.4 meV per GPa.", "A slope of under 1 eV in the volume is within the method's error, so even its sign is unsure."]}, "run_times": {"this_property": ["r²SCAN relaxation in a fixed cell, 6 runs (20 atoms, 144 k-points): from 9 s (1 step) to 28 s (5 steps) on 16 vCPUs (AMD EPYC), summing to 1.8 min.", "r²SCAN single point with band energies, 3 runs (20 atoms, 36 k-points, bands at 48 k-points): 8 to 10 s each on 16 vCPUs (AMD EPYC), summing to 27 s.", "Together these used 35 vCPU-minutes."]}}